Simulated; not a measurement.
{"formula": "SrMgGe", "space_group": "Pnma", "property": "point defect", "of": {"defect": "Mg vacancy"}, "method": {"name": "HSE06 supercell at one k-point, with the atoms held where r²SCAN left them after a search in PBEsol, and corrected for its size", "program": "VASP 6.6.1, with our DFT code for the band gap and the permittivities, and pydefect 0.10.1 for the correction", "known_error": "This sort of defect wasn't checked systematically, but donors' levels deeper than 0.1 eV were 0.3 eV from measured ones on average, and anion vacancies' 0.5 eV."}, "notes": ["Charges from +2 to −2 were calculated, in a supercell of 48 atoms whose images lie 11.6 Å apart. There, at one mean-value k-point, away from Γ, VASP relaxed 21 defect structures with PBEsol, and then, with r²SCAN, the best at each charge that the defect held. A relaxation stops, often at its first step in the second functional, once it is predicted to gain under 4 meV more in the first or 8 meV in the second, and that gain is counted. One that runs out of steps may have up to 50 meV left. The size correction (after Kumagai and Oba) uses a static permittivity of 23 to 31 by axis, from our DFT code's perturbation theory with r²SCAN. That functional gives this crystal a direct gap of only 0.32 eV, so the permittivity is a rough one, from a coarse k-mesh that avoids the points of high symmetry.", "At a charge of 0 or above, the vacancy's holes can bond the anions around it in many ways. So further starting structures brought those anions together, or moved one towards the empty site. The most promising new structures, if any, were also relaxed in r²SCAN, and count where it finds them clearly lower. A still lower one isn't ruled out.", "A shallow level's depth isn't the hybrid's own, since the model takes its mass and permittivity from the study in r²SCAN.", "The remaining notes are on the crystal's structure and ground state.", "A real form can lie above another if it is made at high pressure or temperature. DFT can also misrank two forms, as r²SCAN puts rutile above anatase, and hcp Co above bcc."], "caution": "Some of these results are doubtful; see the notes after them.", "structure": {"cell": {"a": 7.842, "b": 4.605, "c": 8.567}, "sites": [["Sr", "4c", 0.0151, 0.25, 0.1834], ["Mg", "4c", 0.1413, 0.25, 0.5629], ["Ge", "4c", 0.2803, 0.25, 0.8914]], "relaxed_in": "r²SCAN", "starting_structure": "a calculated one from the Materials Project"}, "values": {"host_band_gap_eV": 0.39, "stable_charges": [0, -1, -2], "transition_levels": [{"charges": "0/-1", "above_valence_band_eV": 0.0, "below_conduction_band_eV": 0.39, "kind": "shallow acceptor"}, {"charges": "-1/-2", "above_valence_band_eV": 0.03, "below_conduction_band_eV": 0.36, "kind": "shallow acceptor"}]}, "ground_state": {"method": "r²SCAN", "program": "our DFT code", "energy_above_hull_meV_per_atom": 11, "magnetic_order": "none"}, "notes_on_the_results": {"notes": ["VASP then ran HSE06 on two of the defect's structures and on the perfect cell, with the atoms held. Those are the states that were stable in r²SCAN or might become so, and the hybrid hasn't tested any other charge. The valence-band top is the perfect cell's highest level, moved by r²SCAN's step from its k-point to the true top, and the gap of 0.4 eV is HSE06's by our DFT code.", "As the Fermi level rises through the gap, the defect's charge goes from 0 to −1, then −2. (0/−1) is shallow: no deeper state of its hole was found, and a hydrogen-like model with a calculated band mass of 0.42 free-electron masses binds it by under 0.01 eV. (−1/−2) is shallow: no deeper state of its hole was found, and a hydrogen-like model with a calculated band mass of 0.42 free-electron masses binds it by roughly 0.032 eV. No positive state was found to be stable in the gap.", "Counting from the valence-band top, the study from r²SCAN's energies, in the same gap, has (0/−1) shallow, under 0.01 eV from the valence-band top by a hydrogen-like model; (−1/−2) shallow, about 0.032 eV from the valence-band top by a hydrogen-like model.", "At a charge of −2, its 4 nearest Ge (at first 2.80 to 3.02 Å away) move about 0.15 Å outwards, its 2 nearest Mg (at first 3.37 Å away) move about 0.05 Å outwards, and its 3 nearest Sr (at first 3.40 Å away) move about 0.25 Å inwards.", "In HSE06 some of the charge is in a band at a charge of −1, so that state is left out.", "These further numbers aren't settled. A state at a charge of −1 isn't counted, since some of the charge is in a band. If it is counted, then by HSE06's own states, at −1 and −2, (−1/−2) lies 0.12 eV above the valence-band top. The energy of so spread a hole depends on the cell. At its one k-point, the perfect crystal's highest filled level lies 0.29 eV below the valence-band top, and the hole gains up to 0.11 eV by exchange with itself.", "The remaining notes are on the crystal's structure and ground state.", "The crystal lies 11 meV per atom above another structure of this formula, one built by analogy with a form of BaMgGe, in space group P4/nmm.", "In r²SCAN, a gap as narrow as this crystal's is often half the real one, or less."]}, "run_times": {"this_property": ["Our DFT code, r²SCAN single point (12 atoms, 45 k-points): 9 s on 4 vCPUs (AMD EPYC).", "Our DFT code, HSE06 single point with band energies (12 atoms, 54 k-points, bands at 4 k-points): 85 s on 16 vCPUs (AMD EPYC).", "Our DFT code, r²SCAN single point with band energies (12 atoms, 72 k-points, bands at 4 k-points): 10 s on 4 vCPUs (AMD EPYC).", "Our DFT code, r²SCAN DFPT permittivity and Born charges with their ground state (12 atoms, 45 k-points): 1.7 min on 16 vCPUs (AMD EPYC).", "Our DFT code, r²SCAN DFPT Γ-point phonons with their ground state (12 atoms, 45 k-points): 11 min on 16 vCPUs (AMD EPYC).", "pydefect, finite-size charge corrections, 19 runs: 2 to 3 s each on 4 vCPUs (Intel Xeon), summing to 52 s.", "Its runs, timed or not, include those on the perfect crystal, and the semilocal search for the defect's structures."]}}